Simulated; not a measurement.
{"property": "core-level binding energies and their shifts (XPS)", "surface": "Ru(0001), with a quarter layer of O in hcp hollows (2×2)", "species": "Pt(MeCp)Me3 (trimethyl(methylcyclopentadienyl)platinum), adsorbed whole. Its Pt is bonded to 3 Ru of the surface; 3 of its C are each bonded to 1 Ru of the surface; 2 of its H are each bonded to 1 Ru of the surface. Within the adsorbate 3 Pt–C bonds opened.", "structure_from": "r²SCAN+rVV10 in our DFT code relaxed it, after a search with a learned potential. It's the lowest structure found in which the adsorbate stays whole, and its reactions, which may lead lower, weren't searched for. In that functional it lies at -1.59 eV from the clean slab and the free adsorbate.", "series": ["Core levels after adsorption of Pt(MeCp)Me3 on metals with adsorbed O, changing the metal, with its usual cover of O", "Core levels after adsorption of Pt(MeCp)Me3 on the metals, nitrides and oxides that meet in selective deposition, changing the surface", "Core levels after adsorption of Pt(MeCp)Me3 on Ru(0001), changing how the surface is ended"], "slab": "The slab was cut from the bulk crystal, with 4 atomic layers. The lowest 2 are held at the bulk's places. Here its cell has 64 Ru, 4 O, Pt, 9 C and 16 H in all, on 1.01 nm², which makes 0.99 of the added species per nm².", "definition": "A binding energy is the energy that takes one electron out of that atom's core shell, with the other electrons relaxed and the nuclei held, as in the main line of an X-ray photoelectron spectrum (XPS). It counts from the Fermi level. For a shift from a gas, the clean face's work function is added. A shift is this line less the other, so that a positive one is a higher binding energy. Its initial-state part is the change in the depth of the shell's Kohn–Sham level without a hole, and its final-state part is the rest, which is negative where the hole is better screened. Satellites, multiplets and vibrations are left out.", "method": "Plane-wave PAW DFT in VASP 6.6.1, in r²SCAN, RPBE and PBEsol, all on that one structure, with a cutoff of 450 eV, real-space projectors, Gaussian smearing of 0.15 eV, a shifted 3×3 mesh, and the Coulomb kernel cut off across the vacuum. The PAW files are Ru, O, Pt, C and H. Each energy is the difference of two self-consistent total energies, with and without the hole (ΔSCF). The hole is spherical and has no spin, and the rest of the core is frozen. The runs have no spin. The electron goes to the Fermi level. Our own classical correction, for a charge and its mirror image with the calculated dipole, takes out the repulsion of the hole's periodic images. Charges are Bader's, from critic2, and count the hole's own. They're only a rough guide to a shift, since a hole makes its atom's basin swell, and the border between two atoms of one element moves easily. So a species' gain of Bader electrons overstates what the hole draws from the slab, most of all where its atom is bonded to the surface. A bond here is a distance within about 0.4 Å of the sum of two covalent radii.", "scale": "The calculation gives only differences, so each functional is made to match one measured line of each element, which no shift depends on: Pt 4f7/2 at 71.07 eV from the Fermi level in platinum (as given by NIST Technical Note 1289); C 1s at 290.84 eV in CH4 gas (as given by Wang and Chong, 2025); Ru 3d5/2 at 280 eV from the Fermi level in ruthenium (as given by the X-Ray Data Booklet).", "known_errors": "Our lab check was on faces of metals, clean and with atoms or small molecules. r²SCAN missed 19 measured shifts of the substrate's own top atoms by 0.07 eV on average, or 20% of their mean size (RPBE by 0.06 eV and PBEsol by 0.06 eV), and by 0.1 at most, and had the right sign in 15 of the 15 of 0.2 eV or more. It missed 34 binding energies by 0.20 eV on average, or 0.05% (RPBE by 0.26 eV and PBEsol by 0.27 eV), and by 0.7 at most. In a change of those from one species or surface to another it missed by 0.29 eV, or 23% of the changes' mean size. That met our own marks. It had no case like this one, with such a species on this sort of substrate, so these values' errors may be larger. A transition metal's own line in a compound is less sure: r²SCAN missed 6 measured shifts of Ti, Cr, Fe and Co between gases by 0.45 eV on average, or 18% (HSE06 by 0.30 eV). The scale of Pt is set in a metallic crystal, and carries over to other materials less well. On such scales r²SCAN's binding energies of gases were off from measurements by -0.1 to +0.1 eV for Sn, -1.2 to -0.3 eV for Ti, -1.1 to -0.3 eV for Cr, +0.3 to +0.4 eV for Fe and +0.2 to +0.9 eV for Co (at most 0.3%), and no other element was tested. A distance between such a line and another element's has that error too, and shifts between like compounds should be surer. On the molecules by which we chose the PAW files, r²SCAN's shifts differed on average from those of all-electron PySCF, whose whole core relaxes, by 0.03 eV for Pt (2%; 3 molecules; 0.05 eV in the final-state part alone), 0.05 eV for C (1%; 10 molecules; 0.03 eV in the final-state part alone) and 0.34 eV for Ru (5%; 3 molecules; 0.07 eV in the final-state part alone). In tests on Al, Cu or Ru, a line moved by 0.02 eV on average and 0.07 at most with the holes twice as far apart, at the same coverage (6 holes, in PBEsol); by 0.01 eV on average and 0.02 at most with a finer k-mesh (6 holes, in PBEsol); by 0.04 eV on average and 0.14 at most with a cutoff of 600 eV and exact projectors (6 holes, in r²SCAN). At the top of a tall species the holes' distance moved one by 0.11 eV. No thicker slab of a metal was tested. No shift of a surface species from a free molecule was checked against measurements, and such a one also has the error of the face's vacuum level. The lines are for this coverage, and include the field of the species in the other cells. In three PBEsol tests outside metals, a quarter of the coverage moved a line by 0.14 to 0.37 eV, or 14 to 27% of the species' change to the vacuum level. A line also depends on its structure: bonds 0.02 Å shorter moved one molecule's Hf 4f by 0.22 eV.", "doubts_on_the_structure": ["It counts as whole, but has 4 Pt–C bonds stretched by over 18%, and so has gone part of the way to a reaction."], "substrate": {"about": "Its own lines are of a hole in a supercell of 96 atoms of the bulk crystal, at the slab's calculated lattice. The scales' crystals have lattices of their own, so even a pure metal's line can differ a little from the one that sets its scale.", "binding_energy_eV": {"Ru 3d5/2": {"r²SCAN": 279.99, "RPBE": 280.0, "PBEsol": 279.99}}, "clean_face's_work_function_eV": {"r²SCAN": 5.21, "RPBE": 5.02, "PBEsol": 5.3}, "work_function_with_the_species_in_r²SCAN_eV": 4.33}, "lines": [{"line": "Pt 4f7/2", "atom": "Pt1", "which_is": "Pt in Pt(MeCp)Me3, bonded to 4 C, and to 3 Ru of the surface", "atoms_like_it_with_itself": 1, "bond_lengths_ang": {"C": [2.12, 2.14, 2.17, 2.22], "surface Ru": [2.58, 2.74, 2.75]}, "height_over_the_clean_face's_outermost_heavy_atom_ang": 1.1, "binding_energy_eV": {"r²SCAN": 72.29, "RPBE": 72.15, "PBEsol": 72.08}, "shifts": [{"from": "free Pt(MeCp)Me3's Pt bonded to 8 C", "eV": {"r²SCAN": -1.49, "RPBE": -1.55, "PBEsol": -1.32}, "initial-state_part_in_r²SCAN_eV": 1.38, "final-state_part_in_r²SCAN_eV": -2.87}], "in_r²SCAN": {"bader_charge_without_and_with_the_hole_e": [0.23, 0.17], "species'_gain_of_bader_electrons_with_the_hole": 0.98, "correction_for_the_hole's_images_already_included_eV": 0.0}}, {"line": "C 1s", "atom": "C2", "which_is": "C in Pt(MeCp)Me3, bonded to H and 2 C, and to Ru of the surface", "atoms_like_it_with_itself": 2, "bond_lengths_ang": {"H": [1.08], "C": [1.42, 1.49], "surface Ru": [2.32]}, "height_over_the_clean_face's_outermost_heavy_atom_ang": 1.2, "binding_energy_eV": {"r²SCAN": 283.37, "RPBE": 283.43, "PBEsol": 283.54}, "shifts": [{"from": "free Pt(MeCp)Me3's C bonded to H, 2 C and Pt (the one at 290.20 eV in r²SCAN, 1.41, 1.43 and 2.33 Å from its heavy neighbours)", "eV": {"r²SCAN": -1.61, "RPBE": -1.68, "PBEsol": -1.47}, "initial-state_part_in_r²SCAN_eV": 0.81, "final-state_part_in_r²SCAN_eV": -2.42}], "in_r²SCAN": {"bader_charge_without_and_with_the_hole_e": [-0.11, -1.19], "species'_gain_of_bader_electrons_with_the_hole": 0.85, "range_of_the_like_atoms'_initial-state_shifts_from_this_one_eV": [0.0, 0.1], "correction_for_the_hole's_images_already_included_eV": 0.0}}, {"line": "C 1s", "atom": "C3", "which_is": "C in Pt(MeCp)Me3, bonded to 3 H and Pt, and to Ru of the surface", "atoms_like_it_with_itself": 1, "bond_lengths_ang": {"H": [1.09, 1.09, 1.14], "Pt": [2.17], "surface Ru": [2.62]}, "height_over_the_clean_face's_outermost_heavy_atom_ang": 1.3, "binding_energy_eV": {"r²SCAN": 283.25, "RPBE": 283.34, "PBEsol": 283.42}, "shifts": [{"from": "free Pt(MeCp)Me3's C bonded to 3 H and Pt", "eV": {"r²SCAN": -0.85, "RPBE": -0.93, "PBEsol": -0.7}, "initial-state_part_in_r²SCAN_eV": 1.75, "final-state_part_in_r²SCAN_eV": -2.6}], "in_r²SCAN": {"bader_charge_without_and_with_the_hole_e": [-0.2, -1.05], "species'_gain_of_bader_electrons_with_the_hole": 0.71, "correction_for_the_hole's_images_already_included_eV": -0.01}}, {"line": "C 1s", "atom": "C4", "which_is": "C in Pt(MeCp)Me3, bonded to 3 H and Pt", "atoms_like_it_with_itself": 1, "bond_lengths_ang": {"H": [1.09, 1.09, 1.09], "Pt": [2.12]}, "height_over_the_clean_face's_outermost_heavy_atom_ang": 3.1, "binding_energy_eV": {"r²SCAN": 283.05, "RPBE": 283.16, "PBEsol": 283.21}, "shifts": [{"from": "free Pt(MeCp)Me3's C bonded to 3 H and Pt", "eV": {"r²SCAN": -1.01, "RPBE": -1.07, "PBEsol": -0.86}, "initial-state_part_in_r²SCAN_eV": 1.2, "final-state_part_in_r²SCAN_eV": -2.21}], "in_r²SCAN": {"bader_charge_without_and_with_the_hole_e": [-0.17, -1.05], "species'_gain_of_bader_electrons_with_the_hole": 0.89, "correction_for_the_hole's_images_already_included_eV": -0.06}}, {"line": "C 1s", "atom": "C5", "which_is": "C in Pt(MeCp)Me3, bonded to 3 H and Pt", "atoms_like_it_with_itself": 1, "bond_lengths_ang": {"H": [1.09, 1.09, 1.14], "Pt": [2.14]}, "height_over_the_clean_face's_outermost_heavy_atom_ang": 1.4, "binding_energy_eV": {"r²SCAN": 283.26, "RPBE": 283.33, "PBEsol": 283.41}, "shifts": [{"from": "free Pt(MeCp)Me3's C bonded to 3 H and Pt", "eV": {"r²SCAN": -0.78, "RPBE": -0.87, "PBEsol": -0.64}, "initial-state_part_in_r²SCAN_eV": 1.81, "final-state_part_in_r²SCAN_eV": -2.59}], "in_r²SCAN": {"bader_charge_without_and_with_the_hole_e": [-0.18, -1.04], "species'_gain_of_bader_electrons_with_the_hole": 0.71, "correction_for_the_hole's_images_already_included_eV": -0.01}}, {"line": "C 1s", "atom": "C6", "which_is": "C in Pt(MeCp)Me3, bonded to H, 2 C and Pt", "atoms_like_it_with_itself": 1, "bond_lengths_ang": {"H": [1.09], "C": [1.45, 1.49], "Pt": [2.22]}, "height_over_the_clean_face's_outermost_heavy_atom_ang": 2.0, "binding_energy_eV": {"r²SCAN": 283.6, "RPBE": 283.65, "PBEsol": 283.76}, "shifts": [{"from": "free Pt(MeCp)Me3's C bonded to H, 2 C and Pt (the one at 290.27 eV in r²SCAN, 1.41, 1.43 and 2.33 Å from its heavy neighbours)", "eV": {"r²SCAN": -1.46, "RPBE": -1.52, "PBEsol": -1.32}, "initial-state_part_in_r²SCAN_eV": 1.13, "final-state_part_in_r²SCAN_eV": -2.59}], "in_r²SCAN": {"bader_charge_without_and_with_the_hole_e": [-0.06, -1.09], "species'_gain_of_bader_electrons_with_the_hole": 0.9, "correction_for_the_hole's_images_already_included_eV": -0.01}}, {"line": "C 1s", "atom": "C7", "which_is": "C in Pt(MeCp)Me3, bonded to 3 C", "atoms_like_it_with_itself": 1, "bond_lengths_ang": {"C": [1.37, 1.45, 1.49]}, "height_over_the_clean_face's_outermost_heavy_atom_ang": 2.1, "binding_energy_eV": {"r²SCAN": 283.53, "RPBE": 283.52, "PBEsol": 283.66}, "shifts": [{"from": "free Pt(MeCp)Me3's C bonded to 3 C and Pt", "eV": {"r²SCAN": -1.8, "RPBE": -1.91, "PBEsol": -1.72}, "initial-state_part_in_r²SCAN_eV": 0.48, "final-state_part_in_r²SCAN_eV": -2.28}], "in_r²SCAN": {"bader_charge_without_and_with_the_hole_e": [0.01, -1.21], "species'_gain_of_bader_electrons_with_the_hole": 0.84, "correction_for_the_hole's_images_already_included_eV": -0.01}}, {"line": "C 1s", "atom": "C8", "which_is": "C in Pt(MeCp)Me3, bonded to 3 H and C", "atoms_like_it_with_itself": 1, "bond_lengths_ang": {"H": [1.09, 1.09, 1.1], "C": [1.49]}, "height_over_the_clean_face's_outermost_heavy_atom_ang": 2.4, "binding_energy_eV": {"r²SCAN": 284.42, "RPBE": 284.45, "PBEsol": 284.38}, "shifts": [{"from": "free Pt(MeCp)Me3's C bonded to 3 H and C", "eV": {"r²SCAN": -1.18, "RPBE": -1.27, "PBEsol": -1.13}, "initial-state_part_in_r²SCAN_eV": 0.71, "final-state_part_in_r²SCAN_eV": -1.89}], "in_r²SCAN": {"bader_charge_without_and_with_the_hole_e": [0.01, -1.13], "species'_gain_of_bader_electrons_with_the_hole": 0.65, "correction_for_the_hole's_images_already_included_eV": -0.06}}, {"line": "C 1s", "atom": "C9", "which_is": "C in Pt(MeCp)Me3, bonded to H and 2 C", "atoms_like_it_with_itself": 1, "bond_lengths_ang": {"H": [1.08], "C": [1.37, 1.45]}, "height_over_the_clean_face's_outermost_heavy_atom_ang": 2.6, "binding_energy_eV": {"r²SCAN": 283.25, "RPBE": 283.27, "PBEsol": 283.37}, "shifts": [{"from": "free Pt(MeCp)Me3's C bonded to H, 2 C and Pt (the one at 289.97 eV in r²SCAN, 1.43, 1.43 and 2.33 Å from its heavy neighbours)", "eV": {"r²SCAN": -1.51, "RPBE": -1.62, "PBEsol": -1.42}, "initial-state_part_in_r²SCAN_eV": 0.67, "final-state_part_in_r²SCAN_eV": -2.18}], "in_r²SCAN": {"bader_charge_without_and_with_the_hole_e": [0.04, -1.22], "species'_gain_of_bader_electrons_with_the_hole": 0.84, "correction_for_the_hole's_images_already_included_eV": -0.02}}, {"line": "Ru 3d5/2", "atom": "Ru10", "which_is": "surface Ru bonded to H and 9 Ru, and to C of the species", "atoms_like_it_with_itself": 1, "bond_lengths_ang": {"H": [1.88], "Ru": "2.57 to 2.72", "species C": [2.62]}, "height_over_the_clean_face's_outermost_heavy_atom_ang": -1.2, "binding_energy_eV": {"r²SCAN": 279.61, "RPBE": 279.64, "PBEsol": 279.67}, "shifts": [{"from": "the substrate's own line", "eV": {"r²SCAN": -0.38, "RPBE": -0.35, "PBEsol": -0.33}, "initial-state_part_in_r²SCAN_eV": -0.35, "final-state_part_in_r²SCAN_eV": -0.03}], "in_r²SCAN": {"bader_charge_without_and_with_the_hole_e": [0.06, -0.22], "correction_for_the_hole's_images_already_included_eV": 0.0}}, {"line": "Ru 3d5/2", "atom": "Ru11", "which_is": "surface Ru bonded to H and 9 Ru", "atoms_like_it_with_itself": 1, "bond_lengths_ang": {"H": [1.92], "Ru": "2.56 to 2.71"}, "height_over_the_clean_face's_outermost_heavy_atom_ang": -1.2, "binding_energy_eV": {"r²SCAN": 279.6, "RPBE": 279.63, "PBEsol": 279.66}, "shifts": [{"from": "the substrate's own line", "eV": {"r²SCAN": -0.39, "RPBE": -0.37, "PBEsol": -0.34}, "initial-state_part_in_r²SCAN_eV": -0.36, "final-state_part_in_r²SCAN_eV": -0.03}], "in_r²SCAN": {"bader_charge_without_and_with_the_hole_e": [0.05, -0.23], "correction_for_the_hole's_images_already_included_eV": 0.0}}, {"line": "Ru 3d5/2", "atom": "Ru12", "which_is": "surface Ru bonded to 9 Ru, and to 2 C of the species", "atoms_like_it_with_itself": 1, "bond_lengths_ang": {"Ru": "2.64 to 2.73", "species C": [2.32, 2.47]}, "height_over_the_clean_face's_outermost_heavy_atom_ang": -1.0, "binding_energy_eV": {"r²SCAN": 279.58, "RPBE": 279.62, "PBEsol": 279.64}, "shifts": [{"from": "the substrate's own line", "eV": {"r²SCAN": -0.41, "RPBE": -0.37, "PBEsol": -0.35}, "initial-state_part_in_r²SCAN_eV": -0.37, "final-state_part_in_r²SCAN_eV": -0.04}], "in_r²SCAN": {"bader_charge_without_and_with_the_hole_e": [0.09, -0.2], "correction_for_the_hole's_images_already_included_eV": 0.0}}, {"line": "Ru 3d5/2", "atom": "Ru13", "which_is": "surface Ru bonded to O and 9 Ru, and to Pt of the species", "atoms_like_it_with_itself": 3, "bond_lengths_ang": {"O": [2.04], "Ru": "2.52 to 2.88", "species Pt": [2.75]}, "height_over_the_clean_face's_outermost_heavy_atom_ang": -1.1, "binding_energy_eV": {"r²SCAN": 280.09, "RPBE": 280.09, "PBEsol": 280.1}, "shifts": [{"from": "the substrate's own line", "eV": {"r²SCAN": 0.1, "RPBE": 0.1, "PBEsol": 0.11}, "initial-state_part_in_r²SCAN_eV": 0.15, "final-state_part_in_r²SCAN_eV": -0.05}], "in_r²SCAN": {"bader_charge_without_and_with_the_hole_e": [0.29, -0.04], "range_of_the_like_atoms'_initial-state_shifts_from_this_one_eV": [-0.07, 0.01], "correction_for_the_hole's_images_already_included_eV": 0.0}}], "agreement_of_the_functionals": {"shifts_whose_sign_they_agree_on": 12, "shifts_whose_sign_they_disagree_on": 0, "other_shifts_within_0.1_eV_of_zero_in_one_or_more": 1, "their_mean_span": "0.16 eV, or 16% of the shifts' mean size"}, "clean_face's_top_atoms'_binding_energies_in_r²SCAN_eV": ["Ru bonded to O and 9 Ru, 1.1 Å deep: 280.10", "Ru bonded to 9 Ru, 1.2 Å deep: 279.49", "Ru bonded to 12 Ru, 3.2 Å deep: 280.20"], "structure": {"about": "In Å, with z along the outward normal. The atoms with lines are numbered, and the rest of the species and the slab's nearest atoms follow.", "cell_ang": [[10.788, 0.0, 0.0], [-5.394, 9.343, 0.0], [0.0, 0.0, 22.0]], "atoms": ["Pt1 0.00 0.00 0.00", "C2 -2.52 -2.02 0.11", "C3 -0.43 2.11 0.19", "C4 0.67 0.42 1.97", "C5 1.50 -1.50 0.29", "C6 -1.65 -1.15 0.95", "C7 -3.80 -0.28 0.99", "C8 -4.98 0.57 1.30", "C9 -2.53 -0.14 1.48", "Ru10 -0.30 2.91 -2.30", "Ru11 2.38 -1.74 -2.30", "Ru12 -2.99 -1.73 -2.14", "Ru13 -0.29 -1.64 -2.19", "C -3.82 -1.48 0.17", "H -2.23 0.63 2.18", "H -5.19 1.27 0.48", "H -4.82 1.15 2.21", "H -5.88 -0.04 1.42", "H -4.72 -2.09 0.11", "H -2.34 -3.09 0.13", "H -0.98 -1.69 1.62", "H 0.52 2.58 0.47", "H -1.15 2.25 1.00", "H -0.97 2.80 -0.54", "H 1.87 -2.22 -0.50", "H 1.15 -2.25 1.02", "H 2.36 -0.97 0.69", "H 0.79 -0.51 2.53", "H 1.63 0.92 1.87", "H -0.04 1.07 2.49", "O -0.34 5.99 -1.11", "O -0.27 -3.38 -1.11", "Ru -1.55 0.55 -2.20", "O -3.03 1.42 -1.13", "Ru 1.02 -0.96 -4.32", "Ru -1.64 -0.96 -4.27", "Ru -0.30 1.34 -4.33", "Ru 3.77 -0.96 -4.31", "Ru -1.67 3.72 -4.33", "Ru 2.40 -3.33 -4.33", "Ru 1.07 3.72 -4.32", "Ru 1.04 0.59 -2.29", "Ru 5.08 -1.66 -2.23", "Ru -3.00 -3.30 -4.29", "Ru -1.72 -4.13 -2.25", "Ru -4.36 -0.96 -4.32", "Ru -3.02 3.02 -2.26", "Ru -4.42 0.56 -2.25", "Ru 1.13 -4.14 -2.26", "Ru -1.74 5.21 -2.25", "Ru 3.84 0.55 -2.25", "Ru 1.12 5.21 -2.24", "Ru 2.41 3.03 -2.24", "Ru -0.30 -3.30 -4.39"]}, "run_times": ["the ground state of a slab in VASP, in PBEsol and then RPBE and then r²SCAN (94 atoms): 1,708 s on 16 vCPUs (Intel Xeon).", "a core hole of a slab in VASP, in PBEsol and then RPBE and then r²SCAN, 13 runs (94 atoms): 1,349 to 2,899 s each on 16 vCPUs (AMD EPYC, Intel Xeon)."]}